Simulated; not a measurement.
{"film": "Ir", "face": "Ir(111)", "precursor": "Ir(EtCp)(CO)2", "co_reactants": ["(CH3)2NNH2"], "abbreviations": {"EtCpH": "1-ethylcyclopentadiene, C7H10", "EtCp": "ethylcyclopentadienyl, C7H9"}, "about": "A calculated cycle of thermal atomic layer deposition (ALD), in growth on one face of the film itself, so it says nothing of nucleation on another material. Its values are calculated, and use a measurement only where they say so. The precursor and the process may never have been tried, and volatility wasn't calculated. * marks an adsorbed species, (g) a gas and (s) a solid. Formulas show which atoms are joined, and no multiple bonds.", "caveat": "In rev-vdW-DF2's tests of this slab with Cl, CO and an adatom, a finer k-mesh than the energies' moved an energy of adsorption by up to 0.02 eV (1.0%), a wider cell (where the site was the same) by 0.05 eV (2.3%), and more held layers by 0.06 eV (2.9%), where the percentages are of those energies' mean size.", "series": ["Thermal ALD on Ir(111) with (CH3)2NNH2, in which the metal's precursor changes", "Thermal ALD on Ir(111) from Ir(EtCp)(CO)2, in which the co-reactant changes", "Thermal ALD from Ir(EtCp)(CO)2 and (CH3)2NNH2, in which the film or its face changes"], "conditions": "Ir(EtCp)(CO)2 at 10 Pa for 2 s, then (CH3)2NNH2 at 100 Pa for 10 s, each followed by 5 s in vacuum.", "method": {"slab": "The slab was cut from the crystal at rev-vdW-DF2's lattice (a = 3.859 Å), and is 11.1 Å thick, with its lowest 67% of atoms held.", "dft": "Plane-wave PAW DFT in our DFT code. Each adsorbed fragment and each step was calculated alone on a slab about 11 to 14 Å wide. Learned potentials proposed poses and paths, and rev-vdW-DF2 gave the structures and the adsorbates' harmonic vibrations. r²SCAN+rVV10, optB88-vdW and RPBE are single points on those. optB88-vdW is close kin to rev-vdW-DF2, so their agreement shows little. RPBE has no dispersion, and can leave a molecule unbound on those structures, which acts as a false barrier to its landing, so its kinetics means little for bulky precursors.", "network": "The steps were listed by rule: the loss of each ligand, the scissions of small fragments, chosen transfers of H and of ligands, and the ways to volatile products. A step outside that list may be faster. A metal complex or silane that any of our cycles doses is taken only in the pose in which it lands, even where a step makes it on the face. Some have a form that is lower by 0.2 to about 2 eV, so such a step can be far too slow. A larger ligand breaks down only by the one or two routes that a rough search with the learned potential PET-MAD found easiest, and takes H in one order. That choice matters: for one Ru precursor, adding other cycles' carbon fragments cut the growth 7 to 600 times, and the precursor's own deposition thousands of times.", "rates": "Harmonic transition-state theory, on the adsorbates' own modes less a saddle's lowest, with those under 50 cm⁻¹ raised to that, and ideal gases with their full entropy. There's no tunnelling, and equivalent paths count once. Diffusion and a molecule's landing in its adsorbed state are assumed to have no barrier. An atom joins or leaves a solid, with no barrier, as a bare adatom. On a flat face a lone one usually lies well above the solid, so the last ligand may leave more easily at a real step or island. A metal atom can also do so with one of the face's O, as at a kink, and in a further run with one halogen. Either can give etching, which may or may not be real. Where DFT's layers of a compound film's own elements, or of Al or Zn, gather into islands, atoms also pass straight between those and the solids, which can speed etching as well as growth, though a step's values are a lone adatom's. Other atoms first have to leave theirs.", "simulation": "Our own mean-field rate equations, with 15 sites a nm² and nothing fitted to measurements, ran from the clean face for up to 100 cycles. Residues can go on building up for thousands, so even a growth that isn't marked as still changing may later fall, or stop. By-products never return, one with a metal, Si or B but no C or H leaves no faster than its vapour pressure in that functional allows (where it isn't also a reactant, and the calculated solids and 100 Pa of O2 can make it up; RPBE's is often many powers of ten above the others', and can give false etching), and the face keeps its structure. In a cycle, residues stay on top and block the face, and a solid that their chemical potentials favour is only noted. The precursor was also run by itself, on the steps that all its cycles on this face share, and once more with its metal's carbides, nitrides, oxides and phosphides free to grow and one atomic layer of the film within reach. Any carbon of its own can also become graphite, with no barrier, in a third such run, and in no other. In those three its own O, and its N except on a nitride, are crowded as its other fragments are. No other solid has a surface of its own, so the model can miss the growth of an oxide that ends a real window. The cycles ended sooner only where they repeated exactly, or were very slow to integrate. Any others are marked as still changing if their deposit varied by over 5% plus 0.005 atoms a nm² in the last 30, unless they swing. A swing's mean can depend on the time steps. Bare foreign adatoms that are under 1e-20 a site name no solid, unless the face also holds islands of them, or bare carbon chains.", "crowding": "A fragment's binding weakens as in DFT's layers of it, or of one with the same two or more atoms other than H, and steeply beyond the densest, which a small cell can make too sharp for a large ligand. Any other, and NH3, is raised by the layer's spreading pressure times its van der Waals footprint, and if it's volatile by at most its binding. Any attraction in DFT's layers is left out, unless single atoms gather into islands. A gas with a calculated vapour pressure counts as volatile above 1e-4 Pa, a sharp switch that can itself start or stop the growth. Only this cycle's own layers lend their curves, so another cycle on this face may crowd the same fragment differently. A molecule that may lie on top of the layer takes almost no room, so one that evaporates slowly can pile up past a layer. A metal complex's saddle is raised as its reactants are, and any other by the mean of its two sides. There are no hydrogen bonds between unlike species, so NH3 and H2O are hindered too much. In 5678 of our rev-vdW-DF2 calculations of a fragment or a saddle in a layer of another, made after this rule was chosen, the mean rise was 0.52 eV, and 0.80 eV by this rule, whose mean error was 0.50 eV (77% of the rises' mean size). 40% of those layers were of O, CO, Cl or F, and 75% on pure metals. A full layer can jam, since a step's products need their whole size in it, which can give a false lack of growth. Growth can be very sensitive to those sizes: making one residue 7% smaller cut one cycle's a hundredfold, and giving fragments that differ only in H their own sizes, in place of one, moved some onsets by over 200 K, in several functionals alike. The model also assumes that H crowds only H, that bare metal atoms crowd only each other, that a co-reactant's own O, N, halogen, Si, B, Al or Zn species crowd only each other (but for O beside a halide or oxide precursor), and that all the rest crowd each other. In DFT's layers those groups do crowd each other. The assumption stands in for a real layer's defects and for reactions on top of it, so the groups' amounts can add up to more than a real face holds. One further run has a single group. Where a layer was calculated in two cells, and its lone fragment binds more strongly in the wider one than in the narrower, that gain counts as part of the crowding here, also for the fragments that take its curve, and so isn't in the printed steps."}, "checks_against_measurements": ["This model missed our pass mark against published processes (70% of each outcome right, and temperatures within 50 K, better than guessing their median and 75% in order). So did an earlier version, whose cases guided its changes. It ran at its own doses, on flat faces, and is fitted to no case, but wasn't built blind to any. Growth counted, self-limited or not, at any temperature that the paper tried, unless one foreign solid stayed favoured. The figures are rev-vdW-DF2's. Its new cases are too few for a pass. Of 6 processes that grew the metal, it grew it in 3, but all of those are just old cases with one more dose. In 6 that grew an oxide or a nitride, it grew no metal, but nothing else either. For 7 precursors, its temperatures of decomposition were a mean 219 K from the published ones (42% of the absolute temperature; +162 K with its sign), or 120 K (23%; +40 K) if their carbon can become graphite, against 85 K for guessing their median. Many of the published ones are only upper bounds, and one is disputed. On the old cases, which are no test of the changes, it grew the metal in 19 of the 24 that did (RPBE in 4, and rev-vdW-DF2 in 2 if every adsorbate crowds every other), and wrongly in 3 of the 11 that didn't. It was off by 78 K (16%; +58 K) in 18 lowest reported temperatures of growth, against 47 K for guessing, and by 267 K (50%; +255 K) in 8 of decomposition, or 126 K (24%; +37 K) with graphite, against 86 K. Temperatures outside 50 to 650 °C count as those ends, and without graphite 9 of the 15 precursors didn't decompose below 650 °C. Most of the processes that grew the metal burn the ligands of Ru, Rh or Ir, and none confirms the model's growth from a chloride, or of a silicide or an aluminide.", "Against the tabulated enthalpies of 26 whole reactions of 12 precursors (halides, carbonyls and RuO₄), for each molecule of precursor, the mean absolute error was 1.57 eV (47% of the mean size) in rev-vdW-DF2, 1.59 (47%) in r²SCAN+rVV10, 1.94 (57%) in optB88-vdW and 1.76 (52%) in RPBE. Every one was too far uphill in every method, so the methods' spread doesn't show this error. VASP repeated three of them in all but RPBE, and was a further 0.05 to 0.36 eV uphill (2% to 13% of the error). In rev-vdW-DF2, 93 differences between them of over 0.3 eV (5.1 on average) were 15% off, and 95% had the right sign. So rev-vdW-DF2 missed our pass mark (0.5 eV and 15%). For 3 that burn two precursors' ligands, the mean absolute error was 5.53 eV (8.9% of the mean size) in rev-vdW-DF2, 4.46 (7.1%) in r²SCAN+rVV10, 5.67 (9.1%) in optB88-vdW and 4.88 (7.8%) in RPBE. So rev-vdW-DF2 missed our pass mark (the same).", "Against 15 barriers of small molecules on Ru, Rh, Ir and NiAl, derived from measurements (three are those of functionals that match molecular beams, one of them RPBE), the mean absolute error was 0.41 eV (46% of the mean size) in rev-vdW-DF2, 0.50 (55%) in r²SCAN+rVV10, 0.35 (39%) in optB88-vdW and 0.16 (18%) in RPBE. On average rev-vdW-DF2 put the 7 from the gas 0.56 eV (77%) too low, the 5 splittings on the surface 0.29 eV (31%) too low and the 3 recombinations 0.28 eV (22%) too high. In rev-vdW-DF2, 29 differences between them of over 0.2 eV (0.87 on average) were 58% off, and 86% had the right sign. So rev-vdW-DF2 missed our pass mark (0.2 eV and 25%, with differences under 50% off and 85% right in sign). RPBE met it. Trends between faces are barely tested. No measured case had a halogen, a precursor or a large ligand, or was on Mo or a silicide.", "Against 9 binding energies of H, O and small molecules on Ru, Rh and Ir, derived from measurements, the mean absolute error was 0.33 eV (29% of the mean size) in rev-vdW-DF2, 0.49 (43%) in r²SCAN+rVV10, 0.33 (29%) in optB88-vdW and 0.29 (25%) in RPBE. In rev-vdW-DF2, all of them were too strong. RPBE's error is mostly that of NH₃ and two alkanes, which it binds too weakly or not at all. In rev-vdW-DF2, 7 differences between them of over 0.2 eV (0.61 on average) were 25% off, and 100% had the right sign. So rev-vdW-DF2 missed our pass mark (0.2 eV and 25%, with differences under 50% off and 85% right in sign). Trends between faces are barely tested. No measured case had a halogen, a precursor or a large ligand, or was on Mo or a compound."], "this_network": {"fragments": 104, "steps": {"with a saddle": 157, "with no saddle on their lowest proposed path": 1, "with an estimated top": 2}, "layers": 17}, "how_steps_are_given": "Each functional's list is the reaction energy and the barrier (electronic, in eV), and log10 of the rate constant per second at 200, 300 and 400 °C. All are for the bare face, and count from reactants that lie apart, so crowding changes them. A rate is the constant times each reactant's coverage, and a landing's is for one site at its dose's pressure. The bonds and the prefactor are rev-vdW-DF2's, and the prefactor goes with the electronic barrier at 300 °C. The lists of fastest steps rank only scissions, chosen transfers and desorption, and not additions or most other reverse steps, which may be faster.", "cycle": {"simulation": "rev-vdW-DF2's at 325 °C", "outcome": "self-limited growth, with solid C favoured", "its last cycle's balance for each Ir atom, to two figures, without traces but with side reactions, which an endless supply of gas can make huge": "Ir(EtCp)(CO)2(g) + 0.73 (CH3)2NNH2(g) → Ir(s) + cyclo[C(CHCH3)CHCHCHCH](g) + 0.73 CH3NCH2(g) + 2 CO(g) + 1.6 H2(g) + 0.35 N2(g)", "doubt": "For its gases to leave at 325 °C, the model's crowding has to weaken their binding: cyclo[C(CHCH3)CHCHCHCH]'s by at least 1.2 eV. On a real face they may stay, or react in another way.", "route": "One closed route along that cycle's net flows, for one unit of Ir. Others run beside it, so its net reaction needn't be the balance. On balance this route takes up no (CH3)2NNH2.", "net": {"reaction": "Ir(EtCp)(CO)2(g) → Ir(s) + cyclo[C(CHCH3)CHCHCHCH](g) + 2 CO(g) + 1/2 H2(g)", "electronic energy, and free energy at 200, 300 and 400 °C with each gas at 1 bar, in eV": {"rev-vdW-DF2": [2.37, 0.34, -0.03, -0.39], "r²SCAN+rVV10": [2.62, 0.59, 0.22, -0.14], "optB88-vdW": [2.28, 0.25, -0.11, -0.48], "RPBE": [2.29, 0.26, -0.11, -0.47]}, "agreement": "The functionals disagree on the sign at 300 °C, where they differ by up to 0.33 eV, or 281% of its mean size.", "by_other_methods": {"about": "Enthalpy at 298 K, partly from measurement. The gases and the solid's free atoms are in each method, in Gaussians, with rev-vdW-DF2's vibrations. The atoms condense by their elements' measured enthalpies of sublimation (CRC Handbook, 2000), and a compound forms from its elements in rev-vdW-DF2. It has no spin–orbit coupling, whose lowering of a heavy atom would put deposition further downhill. No rate or simulation uses it. Against the tabulated enthalpies of 12 reductions of gaseous halides and oxides by H₂, the mean absolute error was 0.46 eV (20% of the mean size) in ωB97M-V, 0.55 (23%) in ωB97M(2) and 0.35 (15%) in CCSD(T). So ωB97M-V missed our pass mark (0.5 eV and 15%). On the 26 reactions by which the slabs' methods were checked, the mean absolute error was 0.72 eV (21% of the mean size) in ωB97M-V, 0.85 (25%) in ωB97M(2) and 0.32 (9.4%) in CCSD(T). On the 3 that burn ligands, the mean absolute error was 1.68 eV (2.7% of the mean size) in ωB97M-V, 1.68 (2.7%) in ωB97M(2) and 0.32 (2.1%) in CCSD(T) (on the 1 that gave a value). No scored case had Rh or Ir.", "enthalpy_at_25_°C_eV": {"CCSD(T)": 2.09, "ωB97M-V": 1.91, "ωB97M(2)": 2.76}}}, "doses": [{"dose": "Ir(EtCp)(CO)2", "sum": "Ir(EtCp)(CO)2(g) → Ir(s) + cyclo[C(CHCH3)CHCHCHCH](g) + 2 CO(g) + 1/2 H2(g)", "steps": [{"step": "Ir(EtCp)(CO)2(g) → Ir(EtCp)(CO)2*", "rev-vdW-DF2": [-3.63, 0.0, 3.6, 3.6, 3.6], "r²SCAN+rVV10": [-4.21, 0.0, 3.6, 3.6, 3.6], "optB88-vdW": [-3.58, 0.0, 3.6, 3.6, 3.6], "RPBE": [-1.08, 0.0, 3.6, 3.6, 3.6]}, {"step": "Ir(EtCp)(CO)2* → Ir(EtCp)(CO)* + CO*", "rev-vdW-DF2": [-0.57, 0.19, 10.5, 10.9, 11.3], "r²SCAN+rVV10": [-0.64, 0.17, 10.7, 11.2, 11.4], "optB88-vdW": [-0.61, 0.15, 11.0, 11.3, 11.6], "RPBE": [-1.18, 0.0, 13.0, 13.1, 13.1], "bonds_at_the_saddle": "Ir–C 2.38 Å", "log10_prefactor": 12.6}, {"step": "Ir(EtCp)(CO)* → Ir(EtCp)* + CO*", "rev-vdW-DF2": [-0.27, 0.07, 12.0, 12.1, 12.2], "r²SCAN+rVV10": [-0.31, 0.04, 12.3, 12.3, 12.4], "optB88-vdW": [-0.29, 0.05, 12.1, 12.2, 12.3], "RPBE": [-0.48, 0.05, 12.2, 12.3, 12.3], "bonds_at_the_saddle": "Ir–C 2.48 Å", "log10_prefactor": 12.7}, {"step": "Ir(EtCp)* → Ir(cyclo[C(CHCH3)CHCHCHCH])* + H*", "rev-vdW-DF2": [0.16, 0.78, 5.8, 7.0, 7.9], "r²SCAN+rVV10": [0.04, 0.83, 5.3, 6.6, 7.5], "optB88-vdW": [0.23, 0.81, 5.5, 6.8, 7.7], "RPBE": [0.61, 0.95, 4.0, 5.5, 6.6], "bonds_at_the_saddle": "C–H 1.87 Å", "log10_prefactor": 13.9}, {"step": "Ir(cyclo[C(CHCH3)CHCHCHCH])* → Ir* + cyclo[C(CHCH3)CHCHCHCH]*", "rev-vdW-DF2": [-0.03, 0.7, 2.7, 4.2], "r²SCAN+rVV10": [-0.05, 1.29, -0.6, 1.7, 3.3], "optB88-vdW": [0.04, 0.7, 2.7, 4.2], "RPBE": [0.49, -5.0, -2.0, 0.2], "bonds_at_the_saddle": "Ir–C 2.68 Å", "log10_prefactor": 13.0}, {"step": "cyclo[C(CHCH3)CHCHCHCH]* → cyclo[C(CHCH3)CHCHCHCH](g)", "rev-vdW-DF2": [3.68, 3.68, -19.0, -12.3, -7.5], "r²SCAN+rVV10": [4.26, 4.26, -25.1, -17.3, -11.8], "optB88-vdW": [3.48, 3.48, -16.8, -10.5, -6.0], "RPBE": [1.67, 1.67, 2.4, 5.4, 7.5], "log10_prefactor": 20.1}, {"step": "CO* → CO(g)", "times": "2", "rev-vdW-DF2": [2.18, 2.18, -6.5, -2.7, 0.0], "r²SCAN+rVV10": [2.43, 2.43, -9.2, -4.8, -1.8], "optB88-vdW": [2.13, 2.13, -6.0, -2.3, 0.4], "RPBE": [1.8, 1.8, -2.5, 0.7, 2.9], "log10_prefactor": 16.5}, {"step": "2 H* → H2*", "times": "1/2", "rev-vdW-DF2": [0.96, 1.01, 4.0, 6.0, 7.3], "r²SCAN+rVV10": [1.18, 1.19, 2.2, 4.4, 6.0], "optB88-vdW": [0.88, 0.95, 4.7, 6.5, 7.8], "RPBE": [0.77, 0.93, 4.9, 6.7, 7.9], "bonds_at_the_saddle": "H–H 0.76 Å", "log10_prefactor": 14.9}, {"step": "H2* → H2(g)", "times": "1/2", "rev-vdW-DF2": [0.05, 0.05, 11.1, 11.0, 11.0], "r²SCAN+rVV10": [0.06, 0.06, 11.0, 10.9, 10.9], "optB88-vdW": [0.06, 0.06, 11.0, 10.9, 10.9], "RPBE": [-0.02, 0.0, 11.8, 11.6, 11.5], "log10_prefactor": 11.4}, {"step": "Ir* → Ir(s)", "reaction_energy_eV": {"rev-vdW-DF2": -1.83, "r²SCAN+rVV10": -1.93, "optB88-vdW": -1.73, "RPBE": -1.72}}]}]}, "competing_reactions": {"fastest_steps_of_each_reactant_and_ligand": {"Ir(EtCp)(CO)2*": [{"step": "Ir(EtCp)(CO)2* → Ir(EtCp)(CO)* + CO*", "values": "as above"}, {"step": "Ir(EtCp)(CO)2* → Ir(CO)2* + (EtCp)*", "rev-vdW-DF2": [-0.22, 0.39, 9.1, 9.9, 10.4], "r²SCAN+rVV10": [-0.24, 0.41, 9.0, 9.7, 10.2], "optB88-vdW": [-0.21, 0.43, 8.7, 9.5, 10.0], "RPBE": [-0.48, 0.29, 10.2, 10.7, 11.1], "bonds_at_the_saddle": "Ir–C 2.39 Å", "log10_prefactor": 13.3}, {"step": "Ir(EtCp)(CO)2* → Ir(cyclo[C(CHCH3)CHCHCHCH])(CO)2* + H*", "rev-vdW-DF2": [-0.65, 0.57, 8.7, 9.5, 10.0], "r²SCAN+rVV10": [-0.85, 0.61, 8.2, 9.1, 9.7], "optB88-vdW": [-0.53, 0.59, 8.5, 9.3, 9.9], "RPBE": [-0.44, 0.62, 8.2, 9.0, 9.7], "bonds_at_the_saddle": "C–H 1.59 Å", "log10_prefactor": 14.5}, {"step": "Ir(EtCp)(CO)2* → Ir(EtCp)(CO)2(g)", "rev-vdW-DF2": [3.63, 3.63, -19.4, -12.6, -7.9], "r²SCAN+rVV10": [4.21, 4.21, -25.5, -17.7, -12.2], "optB88-vdW": [3.58, 3.58, -18.7, -12.1, -7.4], "RPBE": [1.08, 1.08, 7.8, 9.8, 11.2], "log10_prefactor": 19.4}], "(CH3)2NNH2*": [{"step": "(CH3)2NNH2* → N(CH3)2* + NH2*", "rev-vdW-DF2": [-0.88, 0.2, 11.5, 11.8, 12.0], "r²SCAN+rVV10": [-0.96, 0.29, 10.6, 11.0, 11.3], "optB88-vdW": [-0.86, 0.17, 11.9, 12.1, 12.2], "RPBE": [-0.81, 0.2, 11.5, 11.8, 12.0], "bonds_at_the_saddle": "N–N 1.90 Å", "log10_prefactor": 13.5}, {"step": "(CH3)2NNH2* → CH3N(CH2)NH2* + H*", "rev-vdW-DF2": [-0.43, 0.74, 7.0, 8.1, 8.9], "r²SCAN+rVV10": [-0.52, 0.77, 6.7, 7.9, 8.7], "optB88-vdW": [-0.35, 0.8, 6.3, 7.6, 8.4], "RPBE": [-0.29, 0.68, 7.5, 8.6, 9.3], "bonds_at_the_saddle": "C–H 1.52 Å", "log10_prefactor": 14.6}, {"step": "(CH3)2NNH2* → (CH3)2NNH2(g)", "rev-vdW-DF2": [1.85, 1.85, -0.4, 2.8, 5.0], "r²SCAN+rVV10": [2.19, 2.19, -4.1, -0.2, 2.4], "optB88-vdW": [1.83, 1.83, -0.2, 3.0, 5.2], "RPBE": [0.47, 0.47, 13.0, 13.1, 13.1], "log10_prefactor": 19.0}], "(EtCp)*": [{"step": "(EtCp)* → cyclo[C(CHCH3)CHCHCHCH]* + H*", "rev-vdW-DF2": [-0.56, 0.42, 9.7, 10.3, 10.8], "r²SCAN+rVV10": [-0.69, 0.35, 10.5, 10.9, 11.3], "optB88-vdW": [-0.5, 0.51, 8.7, 9.5, 10.0], "RPBE": [-0.36, 0.56, 8.2, 9.0, 9.7], "bonds_at_the_saddle": "C–H 1.39 Å", "log10_prefactor": 14.0}], "CO*": [{"step": "CO* → CO(g)", "values": "as above"}, {"step": "CO* → C* + O*", "rev-vdW-DF2": [1.25, 3.12, -20.5, -14.8, -10.8], "r²SCAN+rVV10": [1.18, 3.24, -21.8, -15.9, -11.8], "optB88-vdW": [1.36, 3.23, -21.7, -15.8, -11.7], "RPBE": [1.66, 3.49, -24.5, -18.1, -13.6], "bonds_at_the_saddle": "C–O 1.82 Å", "log10_prefactor": 12.6}]}, "the_precursor_alone": {"about": "One dose and purge of the precursor on the clean face at 400 °C, in rev-vdW-DF2's simulation.", "gases_given_off_less_taken_up_per_nm2": {"CO(g)": 47, "Ir(EtCp)(CO)2(g)": -23, "cyclo[C(CHCH3)CHCHCHCH](g)": 20, "H2(g)": 19, "C2H2(g)": 0.14}, "left_on_each_nm2": {"CCHCHCCHC*": 2.3, "CCHCHC(C)CHC*": 1.0}, "one_of_its_routes": "Ir(EtCp)(CO)2(g) → Ir(s) + cyclo[C(CHCH3)CHCHCHCH](g) + 2 CO(g) + 1/2 H2(g)", "steps": [{"step": "Ir(EtCp)(CO)2(g) → Ir(EtCp)(CO)2*", "values": "as above"}, {"step": "Ir(EtCp)(CO)2* → Ir(EtCp)(CO)* + CO*", "values": "as above"}, {"step": "Ir(EtCp)(CO)* → Ir(EtCp)* + CO*", "values": "as above"}, {"step": "Ir(EtCp)* → Ir(cyclo[C(CHCH3)CHCHCHCH])* + H*", "values": "as above"}, {"step": "Ir(cyclo[C(CHCH3)CHCHCHCH])* → Ir* + cyclo[C(CHCH3)CHCHCHCH]*", "values": "as above"}, {"step": "cyclo[C(CHCH3)CHCHCHCH]* → cyclo[C(CHCH3)CHCHCHCH](g)", "values": "as above"}, {"step": "CO* → CO(g)", "times": "2", "values": "as above"}, {"step": "2 H* → H2*", "times": "1/2", "values": "as above"}, {"step": "H2* → H2(g)", "times": "1/2", "values": "as above"}, {"step": "Ir* → Ir(s)", "values": "as above"}]}, "by_thermodynamics": {"about": "Each reactant's most favourable overall reaction by itself or with the film, whatever its rate, among the calculated solids and this network's gases, by rev-vdW-DF2's free energy at 300 °C.", "Ir(EtCp)(CO)2": {"reaction": "Ir(EtCp)(CO)2(g) → Ir(s) + 23/4 C(s) + CO2(g) + 9/4 CH4(g)", "electronic energy, and free energy at 200, 300 and 400 °C with each gas at 1 bar, in eV": {"rev-vdW-DF2": [-3.76, -4.97, -5.19, -5.4], "r²SCAN+rVV10": [-3.87, -5.07, -5.3, -5.51], "optB88-vdW": [-3.78, -4.99, -5.21, -5.42], "RPBE": [-2.79, -4.0, -4.22, -4.43]}, "agreement": "The functionals agree on the sign at 300 °C, where they differ by up to 1.08 eV, or 22% of its mean size."}, "(CH3)2NNH2": {"reaction": "(CH3)2NNH2(g) → N2(g) + 2 CH4(g)", "electronic energy, and free energy at 200, 300 and 400 °C with each gas at 1 bar, in eV": {"rev-vdW-DF2": [-3.26, -3.54, -3.81], "r²SCAN+rVV10": [-1.76, -3.32, -3.59, -3.87], "optB88-vdW": [-1.83, -3.38, -3.66, -3.94], "RPBE": [-2.3, -3.86, -4.13, -4.41]}}}, "decomposition_in_the_gas": {"method": "Single points in Gaussian bases in our DFT code, on PBE0-D3(BJ) structures, for the single steps that a search with the learned potential OrbMol-v2 found likeliest. Saddles have transition-state theory's rates, and bonds that break without one a ceiling, from rejoining at every collision. The rates are for 10 Pa of the vapour in 100 Pa of N2, and are forward ones alone, so less is lost where the products rejoin. Surfaces, chains and routes of several steps aren't counted, and can be far faster. Against 5 measured rates of silanes' and aluminium alkyls' eliminations at high pressure, the rates were off by a mean factor of 18.1 in ωB97M-V, 19.8 in PBE0-D3(BJ) and 86.0 in r²SCAN-D4. As free-energy barriers, in ωB97M-V, 8 differences between them of over 0.2 eV (0.68 on average) were 29% off, and 100% had the right sign. So ωB97M-V missed our pass mark (tenfold, with differences under 50% off and 85% right in sign). No transition metal's rate was checked, nor the slowing at low pressure. These rates aren't in the simulation.", "Ir(EtCp)(CO)2": {"fastest_at_400_°C": "Ir(EtCp)(CO)2 → Ir(EtCp)(CO) + CO", "doubts": ["Some of these results are doubtful; see the notes after them."], "log10 of a ceiling on the calculated channels' forward rate per second at 200, 300 and 400 °C": {"ωB97M-V": [-11.0, -5.8, -2.2], "PBE0-D3(BJ)": [-13.9, -8.2, -4.2], "r²SCAN-D4": [-14.0, -8.2, -4.2], "ωB97M(2)": [-13.7, -8.0, -4.0], "CCSD(T)": [-12.3, -6.9, -3.1]}, "notes_on_the_results": {"doubts": ["The fastest channel, Ir(EtCp)(CO)2 → Ir(EtCp)(CO) + CO, needs a change of spin, so its real rate may be lower by many powers of ten."]}}, "(CH3)2NNH2": {"fastest_at_400_°C": "(CH3)2NNH2 → N(CH3)2 + NH2", "log10 of a ceiling on the calculated channels' forward rate per second at 200, 300 and 400 °C": {"ωB97M-V": [-9.6, -4.9, -1.7], "PBE0-D3(BJ)": [-8.5, -4.0, -1.1], "r²SCAN-D4": [-6.3, -2.5, 0.1], "ωB97M(2)": [-10.2, -5.3, -2.0], "CCSD(T)": [-9.4, -4.7, -1.6]}}}}, "simulated_growth": {"about": "Simulated every 25 °C. Growth is the metal's atoms a nm² in the last cycle, and counts from 0.15. It's unlimited, as in chemical vapour deposition, if it's over 30 or if a dose of the precursor by itself still deposits over a quarter as much after 200 to 1,900 s of it, on the shared steps, which lack any traps or routes that this cycle's add. That deposit may then still be changing, by tenfold or more. What one reactant deposits otherwise is named at about that share, and etching is a net loss of the metal. Such rates assume an endless supply of gas. Self-limited growth needn't be saturated, since the cycle may clear the residues that stop a reactant by itself. A window is where growth is self-limited, the metal's share of the deposit is within 9 at.% of the film's, the precursor doesn't go on depositing with its residues, and no foreign solid is named. One is named only if it's favoured at the end of every dose (in unlimited growth, of the precursor's), among the elements and the incomplete set of compounds, nearly all binary, that were calculated. The face also has to hold over one atom a nm² of each of its foreign elements, even if only in whole ligands, so a solid may be favoured within a window too. Of several, the one that gains most for each of its atoms is named, though another may be more stable. Wherever growth passed those tests as self-limited, up to five cycles were also run with the precursor's dose 100 times as long, and likewise with that of any co-reactant with Al or Zn. The precursor's part of a deposit is its metal, and that co-reactant's is all the rest. Unless that part was then under 4.5 atoms a nm², or under 7.5 times the usual growth, whole runs followed with the dose 10 and 100 times as long, and one that swings gives its mean. A rise from one length to the next is steep if each usual dose's length adds over 0.15 atoms a nm², and over a quarter of the usual growth. Growth doesn't count as self-limited where that part passes 45 atoms a nm² (80 for the precursor on a metal, with a co-reactant of Si or B, or with one of Al or Zn where the precursor alone deposits under 0.15) with or after a steep rise, even if it then levels off. Where the hundredfold dose gave under 45, but over 13.5 and over 22.5 times the usual growth, a dose 1,000 times as long was run too, which counts only if its own rise is steep. All those runs start from the clean face, which a longer dose can poison sooner, so a rise can be missed. The amounts are given up to 400 °C, and not for the further runs. All four functionals put every checked deposition from a halide, a carbonyl or RuO4 too far uphill, by about half of its enthalpy's mean size, so a lack of growth, or etching, may be false even where they agree.", "doubt": "At 475 °C in rev-vdW-DF2; 500 °C in r²SCAN+rVV10; 375 °C in optB88-vdW the deposit rises in step with the precursor's dose, though the precursor alone deposits almost nothing. That run has only the shared steps, and may crowd the precursor's own O, N or Si differently, so either result may be false. As the precursor lands, a ligand already lets go of much of its hold on the metal, so its binding includes that, and its first barriers aren't those of the whole molecule. Whether a search finds such a form is partly chance, and can make similar precursors' binding differ by over 2 eV. The precursor's carbon has no sink in the model's main runs, so any that stays shuts the face, and limits the growth by assumption. A lack of deposition by the precursor alone, or a window's upper end, is therefore no sign that it's stable. In the other limit, if its carbon can also become graphite with no barrier, which may be too easy, the precursor alone first goes on depositing at 225 °C in rev-vdW-DF2. Only bare C atoms and chains become graphite, so any other fragments can jam the face, and delay that by over 100 K. Growth counts as self-limited at 250 to 375 and 425 to 450 °C in rev-vdW-DF2, though it's unlimited at a lower temperature. Only thresholds tell the two apart, so it may still rise in step with the dose.", "rev-vdW-DF2": {"outcomes": {"50 to 200 °C": "no growth of Ir, with solid C favoured", "225 °C": "unlimited growth, with solid C favoured", "250 to 375 °C": "self-limited growth, with solid C favoured", "400 °C": "growth, with solid C favoured; the deposit rises steeply with a longer dose of Ir(EtCp)(CO)2, to several layers", "425 to 450 °C": "self-limited growth, with solid C favoured", "475 to 575 °C": "growth, with solid C favoured; the deposit rises steeply with a longer dose of Ir(EtCp)(CO)2, to several layers", "600 to 650 °C": "unlimited growth, with solid C favoured"}, "°C": [100, 150, 200, 250, 300, 350, 400], "Ir in a cycle": [0, 0, 0.047, 1.1, 1.5, 1.7, 3.0], "Ir from the precursor alone, with no sink for its carbon": [0, 0.0062, 0.027, 0.28, 0.052, 0, 0], "Ir from the precursor alone, if its residues can form solids, and its carbon graphite, with no barrier": [0, 0.0062, 0.029, 0.74, 1.4, 2.1, 43], "atoms a nm² in a cycle with longer doses of Ir(EtCp)(CO)2": {"250 °C, where a longer dose's amounts are still changing": {"times as long": [1, 10, 100], "Ir": [1.1, 4.4, 8.8]}, "275 °C, where a longer dose's amounts are still changing": {"times as long": [1, 10, 100], "Ir": [2.8, 5.1, 3.7]}, "300 °C, where a longer dose's amounts are still changing": {"times as long": [1, 10, 100], "Ir": [1.5, 2.4, 6.6]}, "325 °C, where a longer dose's amounts are still changing": {"times as long": [1, 10, 100], "Ir": [1.6, 3.7, 11]}, "350 °C, where a longer dose's amounts are still changing": {"times as long": [1, 10, 100], "Ir": [1.7, 5.5, 18]}, "400 °C": {"times as long": [1, 10, 100], "Ir": [3.0, 13, 61]}}, "still_changing_in_the_last_cycle": "275 to 400 °C", "C left in broken ligands by its first dose": [13, 20, 20, 20, 20, 20, 21], "at_200_°C_where_the_cycles_give_no_growth": {"left_on_each_nm2": {"N*": 6.4, "CCHCHC(C)CHC*": 2.9}, "most_limiting_step": "Ir(cyclo[C(CHCH3)CHCHCHCH])* → Ir* + cyclo[C(CHCH3)CHCHCHCH]*, in the dose and purge of Ir(EtCp)(CO)2. Made ten times faster both ways, it raises the growth a few cycles later from 0.046 to 0.12, the most of 17 tried that pile up no residue. Over the last 20 of 200 more cycles the mean growth is 0.064 with that haste, and 0.041 without. It makes a bare adatom, which real growth may not need."}}, "r²SCAN+rVV10": {"outcomes": {"50 to 325 °C": "no growth of Ir, with solid C favoured", "350 to 475 °C": "self-limited growth, with solid C favoured", "500 to 650 °C": "growth, with solid C favoured; the deposit rises steeply with a longer dose of Ir(EtCp)(CO)2, to several layers"}, "°C": [100, 150, 200, 250, 300, 350, 400], "Ir in a cycle": [0, 0, 0, 0.044, 0.073, 0.2, 0.43], "Ir from the precursor alone, with no sink for its carbon": [0.0088, 0, 0, 0.018, 0.029, 0.014, 0], "Ir from the precursor alone, if its residues can form solids, and its carbon graphite, with no barrier": [0.0088, 0, 0, 0.03, 0.16, 8.4, 0.91], "atoms a nm² in a cycle with longer doses of Ir(EtCp)(CO)2": {"375 °C, where a longer dose's amounts are still changing": {"times as long": [1, 10, 100], "Ir": [0.3, 1.0, 3.0]}, "400 °C, where a longer dose's amounts are still changing": {"times as long": [1, 10, 100], "Ir": [0.43, 1.6, 4.5]}}, "still_changing_in_the_last_cycle": "275 to 300 and 375 to 425 °C", "earlier_cycles_that_did_grow_where_the_last_doesn't,_if_ten_or_more": {"275 °C": 76, "300 °C": 58, "325 °C": 47}, "C left in broken ligands by its first dose": [13, 15, 20, 20, 20, 20, 21], "at_325_°C_where_the_cycles_give_no_growth": {"left_on_each_nm2": {"N*": 5.9, "CCHCHCCHC*": 3.0, "CCHCHC*": 0.69}, "most_limiting_step": "None was confirmed. Making (CH3)2NNH2* → N(CH3)2* + NH2* ten times faster both ways raises the growth a few cycles later from 0.12 to 1.3, the most of 15 tried that pile up no residue, but that gain fades. Over the last 20 of 200 more cycles the mean growth is 0.16 with that haste, and 0.089 without. No other step was followed so long."}}, "optB88-vdW": {"°C": [100, 150, 200, 250, 300, 350, 400], "Ir in a cycle": [0.037, 0.12, 0.45, 7.3, 5.8, 8.2, 25], "Ir from the precursor alone, with no sink for its carbon": [0.026, 0.037, 0.37, 3.9, 9.9, 0, 0], "Ir from the precursor alone, if its residues can form solids, and its carbon graphite, with no barrier": [0.026, 0.037, 0.37, 4.9, 18, 210, 350], "atoms a nm² in a cycle with longer doses of Ir(EtCp)(CO)2": {"325 °C, where a longer dose's amounts are still changing": {"times as long": [1, 10, 100], "Ir": [6.9, 47, 23]}, "350 °C, where a longer dose's amounts are still changing": {"times as long": [1, 10, 100], "Ir": [8.2, 65, 28]}, "375 °C, where a longer dose's amounts are still changing": {"times as long": [1, 10, 100], "Ir": [9.4, 0.03, 420]}, "400 °C": {"times as long": [1, 10, 100], "Ir": [25, 100, 600]}}, "still_changing_in_the_last_cycle": "75 to 125 and 275 to 375 °C", "earlier_cycles_that_did_grow_where_the_last_doesn't,_if_ten_or_more": {"100 °C": 12, "125 °C": 90, "150 °C": 49, "175 °C": 11}, "C left in broken ligands by its first dose": [11, 17, 19, 19, 19, 20, 21], "at_175_°C_where_the_cycles_give_no_growth": {"left_on_each_nm2": {"N*": 6.5, "CCHCHC(C)CHC*": 2.8, "CNH*": 0.054}, "most_limiting_step": "None was confirmed. Making Ir(cyclo[C(CHCH3)CHCHCHCH])(CO)2* → Ir(CO)2* + cyclo[C(CHCH3)CHCHCHCH]* ten times faster both ways raises the growth a few cycles later from 0.1 to 0.56, the most of 20 tried that pile up no residue, but that gain fades. Over the last 20 of 200 more cycles the mean growth is 0.14 with that haste, and 0.096 without. No other step was followed so long."}}, "RPBE": {"outcomes": {"50 °C": "no growth of Ir", "75 to 300 °C": "no growth of Ir, with solid C favoured", "325 to 650 °C": "unlimited growth, with solid C favoured"}, "°C": [100, 150, 200, 250, 300, 350, 400], "Ir in a cycle": [0, 0, 0, 0, 0.14, 1.9, 6.1], "Ir from the precursor alone, with no sink for its carbon": [0, 0, 0, 0, 0.078, 1.1, 4.4], "Ir from the precursor alone, if its residues can form solids, and its carbon graphite, with no barrier": [0, 0, 0, 0, 0.078, 1.1, 6.2], "C left in broken ligands by its first dose": [0, 0.056, 0.37, 1.6, 5.1, 6.5, 1.2], "at_300_°C_where_the_cycles_give_no_growth": {"left_on_each_nm2": {"N*": 4.8, "Ir(EtCp)*": 1.6, "Ir(cyclo[C(CHCH3)CHCHCHCH])*": 0.67, "CNH*": 0.13}, "most_limiting_step": "Ir(cyclo[C(CHCH3)CHCHCHCH])* → Ir* + cyclo[C(CHCH3)CHCHCHCH]*, in the dose and purge of (CH3)2NNH2. Made ten times faster both ways, it raises the growth a few cycles later from 0.14 to 0.87, the most of 28 tried that pile up no residue. Over the last 20 of 200 more cycles the mean growth is 0.87 with that haste, and 0.14 without. It makes a bare adatom, which real growth may not need."}}, "rev-vdW-DF2, if every adsorbate crowds every other": {"50 to 125 °C": "no growth of Ir", "150 °C": "unlimited growth", "175 °C": "unlimited growth, with solid C favoured", "200 °C": "self-limited growth, with solid C favoured", "225 to 300 °C": "unlimited growth, with solid C favoured", "325 to 375 °C": "self-limited growth, with solid C favoured", "400 °C": "no growth of Ir, with solid C favoured", "425 °C": "self-limited growth, with solid C favoured", "450 to 650 °C": "unlimited growth, with solid C favoured"}}, "one_simulated_cycle": {"about": "Cycle 100 of rev-vdW-DF2's simulation at 325 °C, on each nm². Only the largest amounts are given.", "doses": [{"dose": "Ir(EtCp)(CO)2", "gases_given_off_less_taken_up": {"CO(g)": 3.2, "Ir(EtCp)(CO)2(g)": -1.6, "cyclo[C(CHCH3)CHCHCHCH](g)": 1.6, "H2(g)": 0.81, "N2(g)": 0.084}, "left_after_its_purge": {"N*": 5.3, "CCHCHCCHC*": 2.8, "CCHCHC*": 0.96}}, {"dose": "(CH3)2NNH2", "gases_given_off_less_taken_up": {"H2(g)": 1.8, "(CH3)2NNH2(g)": -1.2, "CH3NCH2(g)": 1.2, "N2(g)": 0.49, "HCN(g)": 0.021, "NH3(g)": 0.02}, "left_after_its_purge": {"N*": 5.4, "CCHCHCCHC*": 2.8, "CCHCHC*": 0.97}}]}, "simulated_window_up_to_400_°C": {"rev-vdW-DF2": "none", "r²SCAN+rVV10": "none", "optB88-vdW": "none", "RPBE": "none", "agreement": "No functional has one.", "rev-vdW-DF2, if every adsorbate crowds every other": "none", "self-limited growth, without the window's other conditions": {"rev-vdW-DF2": "250 to 375 °C", "r²SCAN+rVV10": "350 to 400 °C", "optB88-vdW": "none", "RPBE": "none"}}}